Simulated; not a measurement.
{"formula": "CaAgHgBr5", "space_group": "C2/c", "property": "electric field gradients and quadrupole couplings", "method": {"name": "r²SCAN+rVV10", "program": "dft", "known_error": "These runs use's own PAW data, which differ from the ground state's."}, "notes": ["The gradients are for atoms at rest. Vzz is the tensor's principal value of largest size. A coupling is the size of eQVzz/h, for the isotope's tabulated quadrupole moment Q (Stone, IAEA, INDC(NDS)-0833, 2021). A site's number counts its element's sites in the structure's order.", "Spin–orbit coupling is left out, which can move the gradients at and beside Hg. In our tests it moved some heavy elements' by next to nothing, and Bi's in Bi₂Se₃ by over half.", "We haven't compared a gradient at Hg with measurement, so the known error doesn't cover it.", "The remaining notes are on the crystal's structure and ground state.", "r²SCAN+rVV10 puts Cu's and Ag's filled d levels too high, so such a compound's gap is typically 1 to 2 eV too narrow, and can close."], "structure": {"cell": {"a": 11.025, "b": 10.269, "c": 10.911, "beta": 118.2}, "sites": [["Ag", "4e", 0, 0.0343, 0.25], ["Ca", "4c", 0.25, 0.25, 0], ["Hg", "4e", 0, 0.4203, 0.25], ["Br", "4e", 0, 0.784, 0.25], ["Br", "8f", 0.1117, 0.2147, 0.1605], ["Br", "8f", 0.1987, 0.4713, 0.4893]], "relaxed_in": "r²SCAN+rVV10", "starting_structure": "a calculated one from the Alexandria database"}, "values": {"sites": {"Ag": {"Vzz_1e21_V_per_m2": 11.7, "asymmetry": 0.56}, "Ca": {"Vzz_1e21_V_per_m2": -0.71, "asymmetry": 0.71, "isotope": "43Ca", "quadrupole_coupling_size_MHz": 0.703, "highest_NQR_line_MHz": 0.143}, "Hg": {"Vzz_1e21_V_per_m2": -30.4, "asymmetry": 0.31, "Vzz_axis": "towards a neighbouring Br", "isotope": "201Hg", "quadrupole_coupling_size_MHz": 284, "highest_NQR_line_MHz": 144}, "Br1": {"Vzz_1e21_V_per_m2": -18.9, "asymmetry": 0.76, "isotope": "79Br", "quadrupole_coupling_size_MHz": 141, "highest_NQR_line_MHz": 77.0}, "Br2": {"Vzz_1e21_V_per_m2": -20.4, "asymmetry": 0.12, "isotope": "79Br", "quadrupole_coupling_size_MHz": 152, "highest_NQR_line_MHz": 76.2}, "Br3": {"Vzz_1e21_V_per_m2": 41.8, "asymmetry": 0.2, "isotope": "79Br", "quadrupole_coupling_size_MHz": 312, "highest_NQR_line_MHz": 157}}}, "ground_state": {"method": "r²SCAN+rVV10", "program": "dft", "energy_above_hull_meV_per_atom": 89, "magnetic_order": "none"}, "run_times": {"this_property": ["r²SCAN+rVV10 single point with electric field gradients (16 atoms, 72 k-points): 47 s on 4 vCPUs (Intel Xeon)."]}}